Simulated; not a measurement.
{"formula": "PbAlSbO6", "space_group": "P-31c", "property": "effective masses", "method": {"name": "r²SCAN without spin–orbit coupling or phonons, as the bare bands' conductivity masses, averaged over each edge's carriers at 300 K", "program": "The DFT code and BoltzTraP2 26.3.1"}, "notes": ["A carrier's mass is the harmonic mean over directions.", "The distance to the next band is the least at one k-point, among the states within 0.1 eV of the edge.", "Spin–orbit coupling on its heavy atoms can change the masses markedly.", "Coordinates of k are in the reciprocal axes of the conventional cell."], "caution": "Some of these results are doubtful; see the notes after them.", "values": {"electron_mass_mₑ": 0.2, "electron_masses_by_direction_mₑ": {"in the ab plane": 0.22, "along c": 0.18}, "electron_density_of_states_mass_mₑ": 0.2, "effective_density_of_conduction_states_at_300_K_per_cm3": 2.2e+18, "conduction_bottom_at": "Γ", "distance_to_the_next_conduction_band_eV": 2.27, "hole_mass_mₑ": 5.7, "hole_masses_by_direction_mₑ": {"in the ab plane": 17, "along c": 2.5}, "hole_density_of_states_mass_mₑ": 23, "effective_density_of_valence_states_at_300_K_per_cm3": 2.8e+21, "valence_top_at": "near k = (0.53, −0.23, 0.33)", "distance_to_the_next_valence_band_eV": 0.0}, "structure": {"cell": {"a": 5.077, "c": 9.149}, "sites": [["Pb", "2b", 0, 0, 0], ["Al", "2c", "1/3", "2/3", 0.25], ["Sb", "2d", "2/3", "1/3", 0.25], ["O", "12i", 0.0111, 0.3634, 0.1358]], "relaxed_in": "r²SCAN", "starting_structure": "a calculated one from the Alexandria database"}, "ground_state": {"method": "r²SCAN", "program": "dft", "energy_above_hull_meV_per_atom": 17, "magnetic_order": "none"}, "notes_on_the_results": {"notes": ["HSE06 puts the valence top near k = (0.2, 0, 0), so the holes' masses may differ from these.", "The gap of these bands, 0.93 eV, is well under HSE06's with spin–orbit coupling, 1.96, so a light band's mass is probably too light.", "The remaining notes are on the crystal's structure and ground state.", "At its size, the gap in r²SCAN is typically 20 to 40% too narrow, by our tests, and can be under half the real one."], "on_the_method": {"known_error": "We have no test on bands as narrow as its holes', whose masses depend strongly on the functional, and whose real carriers often hop as small polarons."}}, "run_times": {"this_property": ["r²SCAN single point with band energies, 6 runs (18 atoms, 144 k-points): from 13 s (bands at 71 k-points) to 16 s (bands at 320 k-points) on 16 vCPUs (Intel Xeon), summing to 89 s.", "r²SCAN single point with band energies (18 atoms, 144 k-points, bands at 1 k-point): 17 s on 4 vCPUs (Intel Xeon).", "BoltzTraP2, band interpolation and Boltzmann transport (18 atoms, 7 bands, 572 irreducible k-points): 47 s on 4 vCPUs (AMD EPYC).", "Together these used 28 vCPU-minutes."]}}